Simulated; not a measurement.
{"formula": "LaYRhIr", "space_group": "F-43m", "property": "Bader charges", "method": {"name": "r²SCAN, with Bader's analysis of the density", "program": "our DFT code", "known_error": "In our tests on over 100 crystals, our DFT code's and VASP's mean charges of an element differed by 0.01 e in the median, and by about 0.3 e at most, in perchlorates, where our DFT code's match a calculation with all the electrons."}, "notes": ["A Bader charge is not an oxidation state: in a salt it's usually smaller, and in an alloy it also counts how the atoms share the space.", "Our own script averages the atoms' charges, and gives any maximum of the density on a bond between two like atoms of a non-metal or metalloid to those atoms.", "Electrons between the atoms, as in an electride, count as an atom's unless the density has a maximum there.", "The values leave out spin–orbit coupling."], "values": {"mean_charges_e": {"La": 1.36, "Y": 1.67, "Rh": -1.25, "Ir": -1.78}, "mean_basin_volumes_Å3": {"La": 19.6, "Y": 14.7, "Rh": 23.9, "Ir": 27.7}}, "structure": {"cell": {"a": 7.004}, "sites": [["La", "4a", 0, 0, 0], ["Y", "4b", 0.5, 0.5, 0.5], ["Rh", "4c", 0.25, 0.25, 0.25], ["Ir", "4d", 0.75, 0.75, 0.75]], "relaxed_in": "r²SCAN", "starting_structure": "a calculated one from the Alexandria database"}, "ground_state": {"method": "r²SCAN", "program": "our DFT code", "energy_above_hull_meV_per_atom": 113, "magnetic_order": "none"}, "run_times": {"this_property": ["Our DFT code, r²SCAN single point with Bader charges (4 atoms, 14×14×14 k-mesh): 18 s on 4 vCPUs (AMD EPYC)."]}}